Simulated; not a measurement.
{"property": "core-level binding energies and their shifts (XPS)", "surface": "amorphous SiO₂ with 4.1 F per nm²", "species": "NH3 (ammonia), adsorbed whole. Its N is bonded to 1 Si of the surface. It donates 1 hydrogen bond.", "structure_from": "r²SCAN+rVV10 in our DFT code relaxed it, after a search with a learned potential. It's the lowest structure found in which the adsorbate stays whole, and its reactions, which may lead lower, weren't searched for. In that functional it lies at -0.60 eV from the clean slab and the free adsorbate.", "series": ["Core levels after adsorption of the hydrides of C, N, O and F on amorphous SiO₂ with 4.1 F per nm², changing the element", "Core levels after adsorption of ammonia and the methylamines on amorphous SiO₂ with 4.1 F per nm², changing the number of methyl groups", "Core levels after adsorption of ammonia and the primary amines, RNH2, on amorphous SiO₂ with 4.1 F per nm², changing the group R", "Core levels after adsorption of NHx on amorphous SiO₂ with 4.1 F per nm², changing the number of H", "Core levels after adsorption of NH3 on fluorinated SiO₂, changing its form and face", "Core levels after adsorption of NH3 on amorphous SiO₂, changing how the surface is ended"], "slab": "The slab was cut from a glass that the learned potential PET-MAD-S 1.6 quenched from the melt, and that r²SCAN+rVV10 relaxed to zero stress. Its lower part is held, and the cut bonds there are capped with H or OH. That potential chose which silanols to condense, and annealed the top, and r²SCAN+rVV10 then chose among several forms. F took the place of every silanol's OH, and one Si bears two. This is one patch of 1.5 nm² of one glass, whose sites differ from each other and from other patches'. It has strained small rings, and hollows about 5 Å deep. Its highest filled level lies at its back. The clean face is metastable, as a rearranged form of a slab of 95 atoms lies about 1.6 eV lower in r²SCAN+rVV10.", "definition": "A binding energy is the energy that takes one electron out of that atom's core shell, with the other electrons relaxed and the nuclei held, as in the main line of an X-ray photoelectron spectrum (XPS). It counts from the clean face's vacuum level, with the substrate's own lines held where they are on the clean face, as spectra are aligned in practice. A measured spectrum counts from the sample's Fermi level, and so lies several eV lower, so it's the distances between the lines here, the substrate's included, that compare with one. A shift is this line less the other, so that a positive one is a higher binding energy. Its initial-state part is the change in the depth of the shell's Kohn–Sham level without a hole, and its final-state part is the rest, which is negative where the hole is better screened. Satellites, multiplets and vibrations are left out.", "method": "Plane-wave PAW DFT in VASP 6.6.1, in r²SCAN, HSE06 and PBEsol, all on that one structure, with a cutoff of 450 eV, real-space projectors, Gaussian smearing of 0.05 eV, the Γ point, and the Coulomb kernel cut off across the vacuum. The PAW files are O, Si_GW, H, F and N_GW. Each energy is the difference of two self-consistent total energies, with and without the hole (ΔSCF). The hole is spherical and has no spin, and the rest of the core is frozen. The runs have no spin. The electron leaves the slab. Our own classical correction turns the thin slab, with a hole in every cell, into a thick solid with one hole. It treats the hole as a charge in a layered dielectric (after Komsa and Pasquarello, Phys. Rev. Lett. 110, 095505, 2013), whose permittivity is the slab's own answer to a field in r²SCAN. With a hole the bands' fillings are held, with few or no empty bands, so VASP's warnings of too few bands and of their order are expected. The energy is minimised until a step gains under 3 meV, or for at most 16 steps (twice, if those still gain over 30), in PBEsol from the ground state's orbitals, and then in each other functional from the last one's. That aims at the state which grows out of the ground state, though where the hole pulls an empty level down, electrons can drift into it. Charges are Bader's, from critic2, and count the hole's own. They're only a rough guide to a shift, since a hole makes its atom's basin swell, and the border between two atoms of one element moves easily. So a species' gain of Bader electrons overstates what the hole draws from the slab, most of all where its atom is bonded to the surface. A bond here is a distance within about 0.4 Å of the sum of two covalent radii.", "scale": "The calculation gives only differences, so each functional is made to match one measured line of each element, which no shift depends on: N 1s at 405.52 eV in NH3 gas (as given by Jana and Herbert, 2023); Si 2p3/2 at 107.1 eV in SiH4 gas (our estimate from the 107.3 eV that Ozaki et al., 2016 give for Si 2p, which we take for the doublet's centre); O 1s at 539.9 eV in H2O gas (as given by Ozaki et al., 2016).", "known_errors": "Our lab check was on OH, water and small molecules on oxides, half of them on TiO₂. r²SCAN missed 14 measured shifts between two lines of one element in one sample by 0.30 eV on average, or 11% of their mean size (HSE06 by 0.31 eV and PBEsol by 0.29 eV), and by 1.1 at most, and had the right sign in 14 of the 14 of 0.2 eV or more. It missed 4 distances between lines of unlike elements by 0.34 eV on average, or 0.16% (HSE06 by 0.26 eV and PBEsol by 0.53 eV), and by 0.5 at most. That met our own marks. It had no case like this one, with such a species on this sort of substrate, so these values' errors may be larger. On the molecules by which we chose the PAW files, r²SCAN's shifts differed on average from those of all-electron PySCF, whose whole core relaxes, by 0.04 eV for N (1%; 8 molecules; 0.02 eV in the final-state part alone), 0.18 eV for Si (7%; 6 molecules; 0.11 eV in the final-state part alone) and 0.03 eV for O (2%; 8 molecules; 0.05 eV in the final-state part alone). In tests on a few insulators and semiconductors, a line moved by 0.03 eV on average and 0.16 at most with the holes twice as far apart, at the same coverage (21 holes, in PBEsol); by 0.03 eV on average and 0.10 at most with a thicker slab (9 holes, in PBEsol); by 0.01 eV on average and 0.08 at most with a finer k-mesh (15 holes, in PBEsol); by 0.03 eV on average and 0.13 at most with a cutoff of 600 eV and exact projectors (9 holes, in r²SCAN). Between our thin slabs of one compound, the distance of the substrate's own lines from each other varies by up to about 0.4 eV (0.7 in SrTiO₃). No shift of a surface species from a free molecule was checked against measurements, and such a one also has the error of the face's vacuum level. The lines are for this coverage, and include the field of the species in the other cells. In three PBEsol tests outside metals, a quarter of the coverage moved a line by 0.14 to 0.37 eV, or 14 to 27% of the species' change to the vacuum level. A line also depends on its structure: bonds 0.02 Å shorter moved one molecule's Hf 4f by 0.22 eV.", "substrate": {"about": "Its own lines are of a hole on one atom near the clean slab's middle, which is only 5 Å under its outermost atoms, moved by their initial-state shifts to the mean of that element's atoms there.", "binding_energy_eV": {"Si 2p3/2": {"r²SCAN": 109.51, "HSE06": 109.57, "PBEsol": 109.25}, "O 1s": {"r²SCAN": 538.8, "HSE06": 538.8, "PBEsol": 538.77}}, "standard_deviation_of_those_atoms'_levels_in_r²SCAN_eV": {"Si": 0.17, "O": 0.17}, "electronic_permittivity_in_the_slab's_middle_in_r²SCAN": 2.3, "change_of_the_vacuum_level_from_the_clean_face's_in_r²SCAN_eV": -0.82}, "lines": [{"line": "N 1s", "atom": "N1", "which_is": "N in NH3, bonded to 3 H, and to Si of the surface", "atoms_like_it_with_itself": 1, "bond_lengths_ang": {"H": [1.01, 1.01, 1.02], "surface Si": [2.03]}, "hydrogen_bonds": ["donated to F, 2.01 Å from the H"], "height_over_the_clean_face's_outermost_heavy_atom_ang": 0.2, "binding_energy_eV": {"r²SCAN": 407.39, "HSE06": 407.42, "PBEsol": 407.31}, "shifts": [{"from": "free NH3's N bonded to 3 H", "eV": {"r²SCAN": 1.87, "HSE06": 1.9, "PBEsol": 1.79}, "initial-state_part_in_r²SCAN_eV": 3.05, "final-state_part_in_r²SCAN_eV": -1.18}], "in_r²SCAN": {"bader_charge_without_and_with_the_hole_e": [-1.3], "species'_gain_of_bader_electrons_with_the_hole": 0.14, "correction_for_the_hole's_images_already_included_eV": 2.35}}, {"line": "Si 2p3/2", "atom": "Si2", "which_is": "surface Si bonded to F and 3 O, and to N of the species", "atoms_like_it_with_itself": 1, "bond_lengths_ang": {"F": [1.6], "O": [1.66, 1.67, 1.68], "species N": [2.03]}, "height_over_the_clean_face's_outermost_heavy_atom_ang": -1.4, "binding_energy_eV": {"r²SCAN": 109.68, "HSE06": 109.75, "PBEsol": 109.38}, "shifts": [{"from": "the substrate's own line", "eV": {"r²SCAN": 0.17, "HSE06": 0.18, "PBEsol": 0.13}, "initial-state_part_in_r²SCAN_eV": 0.12, "final-state_part_in_r²SCAN_eV": 0.05}], "in_r²SCAN": {"bader_charge_without_and_with_the_hole_e": [3.25, 3.45], "correction_for_the_hole's_images_already_included_eV": 2.19}}], "agreement_of_the_functionals": {"shifts_whose_sign_they_agree_on": 2, "shifts_whose_sign_they_disagree_on": 0, "their_mean_span": "0.08 eV, or 8% of the shifts' mean size"}, "clean_face's_top_atoms'_binding_energies_in_r²SCAN_eV": ["Si bonded to F and 3 O, 1.6 Å deep: 109.78", "Si bonded to 2 F and 2 O, 1.5 Å deep: 110.30", "Si bonded to 4 O, 2.1 Å deep: 109.64"], "structure": {"about": "In Å, with z along the outward normal. The atoms with lines are numbered, and the rest of the species and the slab's nearest atoms follow.", "cell_ang": [[12.048, 0.0, 0.0], [-0.184, 12.041, 0.0], [0.0, 0.0, 22.0]], "atoms": ["N1 0.00 0.00 0.00", "Si2 0.48 1.24 -1.53", "H -0.79 -0.58 -0.26", "H 0.78 -0.60 0.23", "H -0.25 0.53 0.83", "F 1.63 1.75 -0.54", "O -1.04 1.86 -1.27", "O 0.85 2.29 -2.77", "O 0.86 -0.21 -2.30", "F -2.47 -0.83 -1.33", "Si 1.87 -0.78 -3.43", "Si 0.67 2.89 -4.22", "Si -2.42 2.65 -1.41", "Si -3.70 0.02 -1.86", "O 2.79 0.45 -3.89", "O -1.87 1.52 -4.11", "O 2.49 -3.51 -0.87"]}, "run_times": ["the ground state of a slab in VASP, in PBEsol and then r²SCAN and then HSE06, with its answer to a field (99 atoms): 823 s on 16 vCPUs (AMD EPYC).", "a core hole of a slab in VASP, in PBEsol and then r²SCAN and then HSE06, 2 runs (99 atoms): 449 to 742 s each on 16 vCPUs (AMD EPYC, Intel Xeon)."]}